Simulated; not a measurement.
{"formula": "Ag2Cd3P10", "space_group": "R3m", "property": "point defect", "of": {"defect": "P vacancy", "site": ["P", "9b", 0.1773, 0.8227, 0.2408]}, "method": {"name": "HSE06 supercell at one k-point, with the atoms held where r²SCAN left them after a search in PBEsol, and corrected for its size", "program": "VASP 6.6.1, with our DFT code for the band gap and the permittivities, and pydefect 0.10.1 for the correction"}, "notes": ["The remaining notes are on the crystal's structure and ground state.", "The gap in r²SCAN is typically 20 to 30% too narrow, by our tests."], "caution": "Some of these results are doubtful; see the notes after them.", "structure": {"cell": {"a": 7.642, "c": 18.471}, "sites": [["Ag", "3a", 0, 0, 0], ["Ag", "3a", 0, 0, 0.4004], ["Cd", "9b", 0.1288, 0.8712, 0.8713], ["P", "3a", 0, 0, 0.5343], ["P", "9b", 0.1598, 0.8402, 0.7293], ["P", "9b", 0.1773, 0.8227, 0.2408], ["P", "9b", 0.1782, 0.8218, 0.3592]], "relaxed_in": "r²SCAN", "starting_structure": "a guess, made by putting other elements into another crystal's structure, and relaxing or resizing it with learned potentials"}, "values": {"host_band_gap_eV": 1.53, "stable_charges": [1, 0, -1], "transition_levels": [{"charges": "+1/0", "above_valence_band_eV": 1.08, "below_conduction_band_eV": 0.45}, {"charges": "0/-1", "above_valence_band_eV": 1.19, "below_conduction_band_eV": 0.33}]}, "ground_state": {"method": "r²SCAN", "program": "our DFT code", "energy_above_hull_meV_per_atom": 0, "magnetic_order": "none"}, "notes_on_the_results": {"notes": ["Charges from +3 to −1 were calculated, in a supercell of 60 atoms whose images lie 10.8 Å apart. There, at one mean-value k-point, away from Γ, VASP relaxed 16 defect structures with PBEsol, and then, with r²SCAN, the best at each charge that the defect held. A relaxation stops, often at its first step in the second functional, once it is predicted to gain under 4 meV more in the first or 8 meV in the second, and that gain is counted. One that runs out of steps may have up to 50 meV left. The size correction (after Kumagai and Oba) uses a static permittivity of 12.7 to 12.9 by axis. Of three sites it is on the one that is lowest at a charge of +1, by 0.01 and 0.01 eV in PBEsol. Its other charges were started only there, and on another site its levels may differ. Of the four sites that P has, only three were calculated.", "VASP then ran HSE06 on three of the defect's structures and on the perfect cell, with the atoms held. Those are the states that were stable in r²SCAN or might become so, and the hybrid hasn't tested any other charge. The valence-band top is the perfect cell's highest level, moved by r²SCAN's step from its k-point to the true top, and the gap of 1.5 eV is HSE06's by our DFT code.", "As the Fermi level rises through the gap, the defect's charge goes from +1 to 0, then −1. (+1/0) lies 1.08 eV above the valence-band top and 0.45 eV below the conduction-band bottom. (0/−1) lies 1.19 eV above the valence-band top and 0.33 eV below the conduction-band bottom.", "Counting from the valence-band top, the study from r²SCAN's energies, in the same gap, has (+1/0) at 0.89 eV; (0/−1) at 1.14 eV.", "At a charge of +1, its 2 nearest P (at first 2.19 Å away) move by 0.4 to 0.6 Å inwards, and its 2 nearest Cd (at first 2.63 Å away) move about 0.25 Å outwards, and two P have formed a bond of 2.39 Å. At a charge of 0, with one unpaired electron and 62% of the atoms' spin on two P, its 2 nearest P (at first 2.19 Å away) move about 0.25 Å inwards, and its 2 nearest Cd (at first 2.63 Å away) move about 0.2 Å outwards. At a charge of −1, its 2 nearest P (at first 2.19 Å away) move about 0.2 Å inwards, and its 2 nearest Cd (at first 2.63 Å away) move about 0.1 Å outwards.", "The charge 0 is stable by only 0.05 eV, which is within this method's error, so it may not be stable at all."], "on_the_method": {"known_error": "This sort of defect wasn't checked systematically, but donors' levels deeper than 0.1 eV were 0.3 eV from measured ones on average, and anion vacancies' 0.5 eV."}}, "run_times": {"this_property": ["Our DFT code, r²SCAN single point (15 atoms, 3×3×3 k-mesh): 4 s on 4 vCPUs (AMD EPYC).", "Our DFT code, HSE06 single point with band energies (15 atoms, 4×4×4 k-mesh, bands at 1 k-point): 99 s on 16 vCPUs (Intel Xeon).", "Our DFT code, r²SCAN single point with band energies (15 atoms, 4×4×4 k-mesh, bands at 4 k-points): 8 s on 4 vCPUs (AMD EPYC).", "Our DFT code, r²SCAN DFPT Γ-point phonons, permittivity and Born charges with their ground state (15 atoms, 4×4×4 k-mesh, further k-points of its own for the field's response): 64 s on 16 vCPUs (Intel Xeon).", "pydefect, finite-size charge corrections, 17 runs: 2 to 3 s each on 4 vCPUs, summing to 38 s.", "Its runs, timed or not, include those on the perfect crystal, and the semilocal search for the defect's structures."]}}